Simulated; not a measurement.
{"step": "HfHF* → HfF* + H*", "face": "HfN(100)", "about": "Part of a network of reactions for the thermal atomic layer deposition of HfN on itself. The slab was cut from the crystal at rev-vdW-DF2's lattice (a = 4.529 Å), and is 6.9 Å thick, with its lowest 50% of atoms held and Hf and N outermost. In rev-vdW-DF2 it had the lowest surface energy of 6 endings with the film's own formula, of 6 low-index faces that aren't polar, each in its smallest cell. In rev-vdW-DF2's tests of this slab with Cl, CO and an adatom, a finer k-mesh than the energies' moved an energy of adsorption by up to 0.02 eV (1.1%), a wider cell (where the site was the same) by 0.01 eV (0.6%), and more held layers by 0.07 eV (3.0%), where the percentages are of those energies' mean size. Its low work function can bring the program's warning of density in the vacuum, but 7.5 Å more vacuum moved the energies of NH₃, NH₂ and Br by at most 0.001 eV (0.1% of their binding). Vibrations are taken on a rigid slab, so by the reduced mass the stretch of a bond to one of its N, other than H's, can be a quarter or more too low.", "method": "Plane-wave PAW DFT in our DFT code. rev-vdW-DF2 made the structures and vibrations, from starts that learned potentials proposed, and r²SCAN+rVV10, optB88-vdW and RPBE are single points on those structures. optB88-vdW is close kin to rev-vdW-DF2, so their agreement shows little, and RPBE has no dispersion, so it binds large fragments too weakly. A star marks what is adsorbed. Each fragment is alone in its cell on a clean face, where a film that grows is crowded and rough. Energies are electronic, with no zero-point energy unless they say so. The slab is Hf40N40, with its lowest 40 atoms held, in a cell of 1.03 nm² by 25 Å, with a dipole correction. Its k-mesh is 2×2 shifted for structures and 3×3 for energies, which are extrapolated from a Gaussian smearing of 0.2 eV. Each energy had a search for lower electronic states. rev-vdW-DF2's also tested for a magnet, and the other methods have spin only where it found one. Wavenumbers are with the slab held still, so by the reduced mass the stretch of a bond to one of its atoms is too low, by up to about half where that atom is much the lighter. Reactants and products are each at their lowest found, and apart, from runs that aren't among those timed here. Atoms count as bonded within 1.22 times the sum of their covalent radii plus 0.1 Å, and hollows of different stacking aren't told apart.", "search": "The learned potential PET-MAD began 18 scans and 40 guesses with the bonds half made, and refined the lowest, which it also tried at 24 other places. Another learned potential climbed from 32 copies of the lowest tops. DFT tried 3 of the lowest paths, and a lower one may exist. Moves between sites and conformers are taken to be faster than the step. One calculator jumped between all these structures, which is the likely cause of any warning on its trajectory's energy.", "known_errors": ["Against 15 barriers of small molecules on Ru, Rh, Ir and NiAl, derived from measurements (three are those of functionals that match molecular beams, one of them RPBE), the mean absolute error was 0.41 eV (46% of the mean size) in rev-vdW-DF2, 0.50 (55%) in r²SCAN+rVV10, 0.35 (39%) in optB88-vdW and 0.16 (18%) in RPBE. On average rev-vdW-DF2 put the 7 from the gas 0.56 eV (77%) too low, the 5 splittings on the surface 0.29 eV (31%) too low and the 3 recombinations 0.28 eV (22%) too high. In rev-vdW-DF2, 29 differences between them of over 0.2 eV (0.87 on average) were 58% off, and 86% had the right sign. So rev-vdW-DF2 missed our pass mark (0.2 eV and 25%, with differences under 50% off and 85% right in sign). RPBE met it. Trends between faces are barely tested. No measured case had a halogen, a precursor or a large ligand, or was on Mo or a silicide.", "In all 26 whole reactions that were checked against tabulated enthalpies (of metal halides, carbonyls and RuO₄), all four methods put the way from the gaseous precursor to the film too far uphill, by a mean 1.6 to 1.9 eV a molecule (47% to 57% of the mean size). Their spread doesn't show this error, and how it's shared among the steps is unknown.", "A random 162 steps were searched again on PET-MAD alone, about three times as hard and from another seed. In rev-vdW-DF2 its top was over 0.1 eV lower (about 14% of a typical barrier) in 24, and that much higher in 11. Only 10 of the lower ones were converged saddles that lead to the products, and those were at most 0.5 eV lower.", "As a test of the program alone, VASP made r²SCAN+rVV10 single points on the same structures for 1099 steps of smaller fragments without spin. Its barriers differed from our DFT code's by a mean 0.004 eV (0.6% of their mean size), and by at most 0.03."], "outcome": "The top is a saddle that was converged on DFT's forces, with a negative curvature along its mode. DFT relaxations from its two sides gave the structures before and after it. Those could stop at 0.05 eV/Å, so either may be a shelf and no true minimum.", "top_above_the_reactants_eV": {"rev-vdW-DF2": 1.37, "r²SCAN+rVV10": 1.31, "optB88-vdW": 1.34, "RPBE": 1.33, "range": "0.06 eV, 4% of their mean size (0.06 eV without RPBE)"}, "reaction_energy_eV": {"rev-vdW-DF2": 0.99, "r²SCAN+rVV10": 0.83, "optB88-vdW": 0.93, "RPBE": 0.57, "range": "0.42 eV, 51% of their mean size (0.16 eV without RPBE)", "signs": "agree"}, "rates": {"about": "By transition-state theory, at kT/h over the highest in free energy of the top and the two sides, with no tunnelling, diffusion or count of equivalent paths. Where two fragments meet, a constant is per site, and is to be multiplied by both coverages. The adsorbate's atoms vibrate harmonically on a rigid slab, with imaginary modes and those under 50 cm⁻¹ raised to that, which understates the entropy of what is loosely bound.", "°C": [200, 300, 400], "forward": {"rev-vdW-DF2_zero_point_change_to_the_top_eV": -0.06, "rev-vdW-DF2_prefactor_over_the_top_at_300_°C_per_s": "1.2e+13", "log10_rate_constant_per_s": {"rev-vdW-DF2": [-0.9, 1.6, 3.4], "r²SCAN+rVV10": [-0.2, 2.1, 3.8], "optB88-vdW": [-0.6, 1.9, 3.6], "RPBE": [-0.4, 2.0, 3.7], "range": [0.7, 0.5, 0.4], "range_without_RPBE": [0.7, 0.5, 0.4]}}, "backward": {"rev-vdW-DF2_zero_point_change_to_the_top_eV": -0.02, "rev-vdW-DF2_prefactor_over_the_top_at_300_°C_per_s": "1.0e+12", "log10_rate_constant_per_s": {"rev-vdW-DF2": [8.2, 8.9, 9.4], "r²SCAN+rVV10": [7.1, 8.0, 8.6], "optB88-vdW": [7.8, 8.6, 9.1], "RPBE": [4.2, 5.5, 6.5], "range": [4.0, 3.4, 2.9], "range_without_RPBE": [1.1, 0.9, 0.8]}}}, "in_rev-vdW-DF2": {"apart": {"HfHF*": "Hf to 4 Hf and 1 N; F to 1 Hf; H to 1 Hf", "HfF*": "Hf to 4 Hf and 1 N", "H*": "H to 1 Hf"}, "along_the_path": {"before": {"eV_against_the_top_on_the_structures_mesh": -0.75, "parting_Hf1–H3_Å": 2.0, "bonded": "Hf to 4 Hf and 1 N; F to 1 Hf; H to 1 Hf"}, "top": {"eV_against_the_top_on_the_structures_mesh": 0.0, "parting_Hf1–H3_Å": 3.37, "bonded": "Hf to 4 Hf and 1 N; F to 1 Hf; H to 1 Hf"}, "after": {"eV_against_the_top_on_the_structures_mesh": -0.05, "parting_Hf1–H3_Å": 3.79, "bonded": "Hf to 4 Hf and 1 N; F to 1 Hf; H to 2 Hf"}}, "at_the_top": {"bonds_to_the_slab_Å": {"Hf1–N(s)": [2.07], "Hf1–Hf(s)": [3.05, 3.08, 3.13, 3.13], "F2–Hf(s)": [2.23], "H3–Hf(s)": [2.01]}, "own_bonds_Å": {"Hf1–F2": 2.05}, "bader_charge_e": -0.54, "bader_charges_e": {"Hf1": 0.8, "F2": -0.78, "H3": -0.56}, "work_function_eV": {"clean": 2.87, "with_it": 3.19}, "d_band_centre_of_the_bonded_atoms_when_clean_eV": 1.44, "moment_of_the_cell_μB": 0.51, "largest_move_of_a_slab_atom_Å": 0.23, "wavenumbers_cm-1": "326i 67 74 142 149 252 420 731 1181", "structure_Å": "Hf1 0.00 0.00 2.03; F2 -0.97 -1.81 2.17; H3 -3.28 0.66 1.68; Hf(s) -2.17 1.10 0.07; Hf(s) -1.08 -1.99 -0.05; Hf(s) 2.04 -0.94 -0.03; Hf(s) 0.95 2.15 -0.03; N(s) -0.07 0.08 -0.03"}}, "run_times": ["a search for a fragment's poses with the learned potential PET-MAD (83 atoms): 172 s on 16 vCPUs (Intel Xeon).", "a search for a step's saddles with the learned potential PET-MAD (83 atoms): 478 s on 16 vCPUs (AMD EPYC).", "rev-vdW-DF2 search for a saddle and its ends in our DFT code, with the learned potential PET-MAD choosing the steps, 2 runs (83 atoms): 1,227 to 1,759 s each on 16 vCPUs (Intel Xeon).", "rev-vdW-DF2 relaxation of a slab in our DFT code (80 atoms): 41 s on 16 vCPUs (AMD EPYC).", "rev-vdW-DF2 single point on a slab in our DFT code, with a search for lower electronic states, 3 runs (80 to 83 atoms): 50 to 692 s each on 16 vCPUs (AMD EPYC, Intel Xeon).", "r²SCAN+rVV10 single point on a slab in our DFT code, with a search for lower electronic states, 2 runs (80 to 83 atoms): 185 to 2,020 s each on 16 vCPUs (AMD EPYC, Intel Xeon).", "optB88-vdW single point on a slab in our DFT code, with a search for lower electronic states, 2 runs (80 to 83 atoms): 68 to 674 s each on 16 vCPUs (AMD EPYC, Intel Xeon).", "RPBE single point on a slab in our DFT code, with a search for lower electronic states, 2 runs (80 to 83 atoms): 60 to 1,190 s each on 16 vCPUs (AMD EPYC, Intel Xeon).", "searches for saddles and their ends with a learned potential, and not DFT (83 atoms): 24 s on one shared H100.", "rev-vdW-DF2 force constants of an adsorbate by finite differences in our DFT code (83 atoms): 1,184 s on 16 vCPUs (Intel Xeon)."]}